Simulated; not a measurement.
{"what": "The passage of one Ag atom through monolayer 1H-WS₂ with no defect.", "series": ["Metals through monolayer 1H-WS₂ with no defect (the metal changes)", "Ag through openings in monolayer 1H-WS₂ (the opening changes)", "Ag through sheets with no defect (the sheet changes)"], "method": "Plane-wave PAW DFT in our DFT code, with a smooth cutoff about 420 eV, Gaussian smearing of 0.01 eV, a dipole correction and a search for lower electronic states at each minimum and top. Structures, and every value that names no other method, are from r²SCAN+rVV10 on Γ alone, at its own lattice constant. The values of HSE06+rVV10, rev-vdW-DF2, RPBE are single points at those structures, and not their own minima or saddles. HSE06's rVV10 has our DFT code's own fitted damping. RPBE has no dispersion. Each value under energies includes the change that r²SCAN+rVV10 gave on a Γ-centred 3×3 k-mesh. The periodic cell is neutral, with one guest, and the sheet free-standing, with no substrate, metal film or field. Energies are static, with no zero-point or thermal terms, and with collinear spin and no spin–orbit coupling.", "search": "The learned potential PET-MAD-S 1.6 proposed the structures: it dropped the atom on up to ten spots of each face (or of one, where they're alike) and put it at 16 random places in the sheet, all within 2.4 Å of the cell's middle, and relaxed 9 ways through, of which 3 had their minima relaxed in DFT. The minima and tops given here were then relaxed in r²SCAN+rVV10, with every atom free and the cell fixed, the tops by a climbing elastic band. The atom was also dropped on any of the usual sites that those lacked in r²SCAN+rVV10 itself. The path is the lowest over all those hops, which may be joined through copies by symmetry. Hops that looked far lower than the highest weren't climbed. No path was tried on which the atom stays behind in place of one of the sheet's, so a lower route may exist. The landings and the path were chosen on the coarser k-mesh. In choosing the deepest minimum, one more within 0.15 eV of the lowest was also compared on the finer one.", "lab_check": "The barriers are unchecked, as we found no measured one for a metal's passage through a known opening. Against related measurements, mostly on supported sheets or bulk crystals, r²SCAN+rVV10 missed two of our marks. Taking a top under the free atom's energy plus 0.3 eV as passable, it gave 4 of 5 reported outcomes (3 of them inferred with DFT's help), but not the only one that was blocked, Au at bilayer silica. For K on graphene it gave a binding 46% (0.46 eV) stronger, and a height just over 7% lower, than those on graphite, against marks of 25% and 7%. It met our marks on 6 bond lengths in graphene's holes (1.2% off on average; 4 are EXAFS fits of N-doped carbon powders) and on adatoms' sites and magnetism (5 of 6 right, but not Co's site).", "known_errors": "The search can miss a lower path or minimum. A second one, with other random starts and twice the effort, moved 5 of 58 random cases' barriers by over 0.1 eV: one down by 0.4 eV (53%), and four up by 8 to 14%. Another learned potential led DFT to a barrier over 0.1 eV lower in 2 of 27 (by 4 to 5%), and to such a deeper minimum in 1 of 28 (by 7% of its binding). Cells about twice as large moved 10 barriers by 0.05 eV on average (1.5% of their mean, but 45% of the smallest), and their binding energies by up to 7%, though the cases that depend most on the k-mesh weren't among them. In 4 cases VASP, on the same structures, differed by up to 0.02 eV in the barrier (at most 8%) and up to 0.13 eV in the binding energy (29% of that one).", "definitions": "A minimum counts if the guest has pulled none of the sheet's atoms from its place, or else only where no other was found. A landing is the lowest such one that an atom dropped from that side relaxed into, which can lie within the sheet, or at which the proposed paths stopped at over 2.1 Å from the middle on that side, if the way from there has the same top. A barrier is the path's top over that landing, so it leaves out the energy to get away again afterwards. The binding energy is the free atom's and the empty sheet's, less that of the deepest minimum that counts, which needn't lie on the path. A height is over the sheet's middle plane, as that lies about the atom. The solid metal is fcc Ag.", "empty_sheet": {"cell": "W27S54", "unstrained_lattice_constant_A": 3.17, "faces_are_alike": true, "widest_straight_channel_radius_to_the_nuclei_A": 1.83, "cell_moment_muB": {"r²SCAN+rVV10": 0.0, "HSE06+rVV10": 0.0, "rev-vdW-DF2": 0.0, "RPBE": 0.0}, "highest_filled_and_lowest_empty_level_from_the_upper_vacuum_eV": {"r²SCAN+rVV10": [-5.95, -3.98], "HSE06+rVV10": [-6.19, -3.83]}}, "free_atom_moment_muB": {"r²SCAN+rVV10": 1.0, "HSE06+rVV10": 1.0, "rev-vdW-DF2": 1.0, "RPBE": 1.0}, "energies": {"barrier_from_above_eV": {"r²SCAN+rVV10": 7.3, "HSE06+rVV10": 7.22, "rev-vdW-DF2": 7.4, "RPBE": 8.09}, "binding_energy_eV": {"r²SCAN+rVV10": 0.7, "HSE06+rVV10": 0.57, "rev-vdW-DF2": 0.58, "RPBE": 0.03}, "top_over_the_free_atom_eV": {"r²SCAN+rVV10": 6.59, "HSE06+rVV10": 6.65, "rev-vdW-DF2": 6.83, "RPBE": 8.05}, "deepest_minimum_over_the_solid_metal_eV": {"r²SCAN+rVV10": 2.46}, "top_over_the_solid_metal_eV": {"r²SCAN+rVV10": 9.76}}, "agreement": {"barrier_from_above": "The 4 functionals span 0.87 eV (12% of r²SCAN+rVV10's value), and agree on the sign.", "binding_energy": "The 4 functionals span 0.67 eV (96% of r²SCAN+rVV10's value), and agree on the sign.", "top_over_the_free_atom": "The 4 functionals span 1.46 eV (22% of r²SCAN+rVV10's value), and agree on the sign."}, "rates": {"about": "log₁₀ of the passages a second of an atom at the upper landing, by Arrhenius's law with an assumed, and not calculated, attempt frequency of 10¹³ per second. It leaves out getting away on the far side, and the atom's leaving by easier ways.", "at_100_C": {"r²SCAN+rVV10": -85.6, "HSE06+rVV10": -84.5, "rev-vdW-DF2": -86.9, "RPBE": -96.3, "spread_in_decades": 11.8}, "at_400_C": {"r²SCAN+rVV10": -41.7, "HSE06+rVV10": -41.1, "rev-vdW-DF2": -42.4, "RPBE": -47.6, "spread_in_decades": 6.5}}, "landing_from_above": {"height_A": 3.66, "nearest_neighbours_A": {"S": [2.77, 2.77, 2.78]}, "guest_hirshfeld_moment_muB": 0.53, "guest_bader_charge_e": 0.2, "largest_move_of_a_sheet_atom_A": 0.01, "cell_moment_muB": {"r²SCAN+rVV10": 1.0, "HSE06+rVV10": 1.0, "rev-vdW-DF2": 1.0, "RPBE": 1.0}, "highest_filled_and_lowest_empty_level_from_the_upper_vacuum_eV": {"r²SCAN+rVV10": [-4.41, -3.93], "HSE06+rVV10": [-4.41, -3.73]}}, "top_of_the_path": {"height_A": -0.0, "nearest_neighbours_A": {"S": [2.36, 2.36], "W": [2.42, 2.58, 2.9, 2.92]}, "guest_hirshfeld_moment_muB": 0.06, "guest_bader_charge_e": 0.13, "sheet_bonds_opened": ["S–W from 2.41 to 4.27 Å", "S–W from 2.41 to 4.27 Å"], "sheet_bonds_made": ["S–W from 3.98 to 2.51 Å", "S–W from 3.98 to 2.51 Å"], "largest_move_of_a_sheet_atom_A": 1.56, "cell_moment_muB": {"r²SCAN+rVV10": 1.0, "HSE06+rVV10": 1.0, "rev-vdW-DF2": 1.0, "RPBE": 1.0}, "highest_filled_and_lowest_empty_level_from_the_upper_vacuum_eV": {"r²SCAN+rVV10": [-5.21, -4.83], "HSE06+rVV10": [-5.48, -4.72]}, "energy_of_bending_the_sheet_alone_eV": 8.39}, "path": {"about": "From above to below, in r²SCAN+rVV10, without the finer mesh. Energies count from the landing from above, and the images' include the smearing's entropy.", "steps": [{"minimum_eV": 0.0, "height_A": 3.66, "nearest_neighbours_A": {"S": [2.77, 2.77, 2.78]}}, {"hop": "climbed", "top_eV": 7.21, "images_height_A": [3.66, 3.68, 2.26, 1.18, -0.0, -1.1, -2.15, -3.29, -3.66], "images_eV": [0.0, 0.05, 2.93, 6.5, 7.21, 6.58, 3.31, 0.34, 0.0], "images_cell_moment_muB": [1.0, 1.0, 1.0, 1.0, 1.0, 1.0, 1.0, 1.0, 1.0]}, {"minimum_eV": 0.0, "height_A": -3.66, "nearest_neighbours_A": {"S": [2.77, 2.77, 2.78]}}], "higher_paths_tops_eV": [7.73, 7.73]}, "structures": {"about": "Cartesian positions in Å, from r²SCAN+rVV10, of the guest and of 24 of the sheet's atoms about its way.", "cell": [[14.265, 8.236, 0.0], [-14.265, 8.236, 0.0], [0.0, 0.0, 17.0]], "empty": ["W 4.76 -0.92 0.00", "W 3.17 1.83 0.00", "W 0.00 1.83 0.00", "S 1.59 0.92 1.56", "S 1.59 0.92 -1.56", "S 0.00 3.66 1.56", "S 0.00 3.66 -1.56", "S -1.58 -4.58 1.56", "S -1.59 -4.58 -1.56", "W 0.00 -3.66 0.00", "S 1.58 -4.58 1.56", "S 1.58 -4.58 -1.56", "W -1.58 -0.92 0.00", "S 0.00 -1.83 1.56", "S 0.00 -1.83 -1.56", "W 3.17 -3.66 0.00", "W 1.59 -0.92 0.00", "S 3.17 -1.83 1.56", "S 3.17 -1.83 -1.56", "S -3.17 -1.83 1.56", "S -3.17 -1.83 -1.56", "W -3.17 1.83 0.00", "S -1.58 0.92 1.56", "S -1.58 0.92 -1.56"], "landing_from_above": ["Ag 0.01 0.00 3.67", "W 4.75 -0.91 0.00", "W 3.17 1.83 -0.01", "W 0.00 1.83 0.01", "S 1.58 0.91 1.58", "S 1.58 0.91 -1.56", "S 0.00 3.66 1.57", "S 0.00 3.66 -1.56", "S -1.58 -4.58 1.56", "S -1.58 -4.58 -1.57", "W 0.00 -3.66 -0.01", "S 1.58 -4.58 1.56", "S 1.58 -4.58 -1.57", "W -1.58 -0.91 0.01", "S 0.00 -1.83 1.58", "S 0.00 -1.83 -1.56", "W 3.17 -3.66 0.00", "W 1.58 -0.91 0.01", "S 3.17 -1.83 1.57", "S 3.17 -1.83 -1.56", "S -3.17 -1.83 1.57", "S -3.17 -1.83 -1.56", "W -3.17 1.83 -0.01", "S -1.58 0.91 1.58", "S -1.58 0.91 -1.56"], "top_of_the_path": ["Ag 0.67 -0.92 0.00", "W 5.23 -1.20 0.00", "W 3.13 2.24 0.00", "W -0.04 1.92 0.00", "S 1.63 1.06 1.57", "S 1.63 1.06 -1.57", "S -0.01 3.71 1.58", "S -0.01 3.71 -1.58", "S -1.72 -4.65 1.56", "S -1.72 -4.65 -1.56", "W -0.17 -3.69 0.00", "S 1.55 -4.46 1.54", "S 1.55 -4.46 -1.54", "W -1.91 -1.04 0.00", "S -0.48 -2.03 1.73", "S -0.48 -2.03 -1.73", "W 3.25 -3.65 0.00", "W 2.99 -0.24 0.00", "S 3.50 -1.90 1.62", "S 3.50 -1.90 -1.62", "S -3.42 -1.92 1.60", "S -3.42 -1.92 -1.60", "W -3.19 1.80 0.00", "S -1.63 0.87 1.53", "S -1.63 0.87 -1.53"]}, "run_times": ["relaxation with r²SCAN+rVV10 in our DFT code (3 atoms): 5 s on 8 vCPUs (AMD EPYC).", "starting structures, relaxed by the learned potential PET-MAD-S 1.6 (81 atoms): 47 s on 4 vCPUs (AMD EPYC).", "r²SCAN+rVV10 relaxations in our DFT code, with searches for lower electronic states, 6 runs (81 to 82 atoms): 54 to 122 s each on 16 vCPUs (AMD EPYC).", "a search for resting places and paths, by the learned potential PET-MAD-S 1.6 (82 atoms): 836 s on 8 vCPUs (AMD EPYC).", "r²SCAN+rVV10 climbing elastic band in our DFT code, with a search for lower electronic states at its top, 3 runs (82 atoms): 953 to 1,134 s each on 16 vCPUs (AMD EPYC).", "single points in our DFT code, with searches for lower electronic states, by r²SCAN+rVV10, rev-vdW-DF2, RPBE, 5 runs (1 to 82 atoms): 34 to 496 s each on 16 vCPUs (AMD EPYC).", "HSE06+rVV10 single point in our DFT code, started from r²SCAN+rVV10's, with searches for lower electronic states, 4 runs (1 to 82 atoms): 17 to 32 s each on one H200.", "single points in our DFT code, with searches for lower electronic states, by r²SCAN+rVV10 (81 atoms): 138 s on 16 vCPUs (AMD EPYC).", "r²SCAN+rVV10 relaxation of the solid metal in our DFT code (1 atoms): 7 s on 8 vCPUs (AMD EPYC)."]}